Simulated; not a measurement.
{"formula": "Sr3Cu2Zn4", "space_group": "C2/m", "property": "relaxed structure and formation energy", "method": {"name": "r²SCAN", "program": "dft", "known_error": "On alloys and other crystals with few anions or none in our tests, it missed measured formation enthalpies by 0.05 eV per atom and volumes by 1.5% on average. Its competing phases and elements may have used any of our builds. Put on one zero, their energies agreed within 0.13 meV per atom in nine of ten, but about one magnetic run in fifty ended in another state."}, "notes": ["The hull is built from a list of measured and predicted phases of these elements, in the same method. Most of those were relaxed by a learned potential and then loosely by DFT, which in a few left the potential's cell as it was.", "In our tests the cohesive energies of 22 transition metals missed by 0.4 eV per atom on average, and a compound carries its elements' errors in proportion.", "The states at the Fermi level are averaged over about 0.1 eV.", "A label such as Sr1 counts that element's sites, in the structure's order.", "The formation energy is relative to fcc Sr (ferromagnetic in r²SCAN, unlike the real metal; the moments lower that metal by about 8 meV per Sr atom), fcc Cu and hcp Zn."], "caution": "Some of these results are doubtful; see the notes after them.", "values": {"formation_energy_eV_per_atom": -0.154, "energy_above_hull_meV_per_atom": 44, "cohesive_energy_eV_per_atom": 2.27, "band_gap_eV": 0.0, "states_at_fermi_level_per_eV_per_atom": 0.66, "unenhanced_sommerfeld_coefficient_mJ_per_K2_per_mol_of_atoms": 1.55, "density_g_per_cm3": 5.07, "volume_Å3_per_atom": 23.69, "magnetic_order": "none", "dimensions_of_bonding": 3, "is_polar": false, "nearest_neighbours_Å": {"Cu–Zn": 2.51, "Sr–Zn": 3.2}, "neighbours": {"Sr1": "8 Zn (4 at 3.23, 2 at 3.37 and 2 at 3.85 Å) and 4 Cu at 3.50 Å", "Sr2": "8 Zn at 3.20 to 3.56 Å, 3 Cu (1 at 3.24 and 2 at 3.25 Å) and 1 Sr at 3.54 Å", "Cu": "4 Zn (2 at 2.51, 1 at 2.52 and 1 at 2.55 Å) and 5 Sr (1 at 3.24, 2 at 3.25 and 2 at 3.50 Å)", "Zn1": "3 Cu (2 at 2.51 and 1 at 2.55 Å), 2 Zn at 2.86 Å and 6 Sr at 3.26 to 3.85 Å", "Zn2": "1 Cu at 2.52 Å, 2 Zn at 2.57 Å and 6 Sr at 3.20 to 3.37 Å"}, "lowest_mixture_of_other_formulas": [{"formula": "SrCu2Zn", "space_group": "R-3m", "share_of_atoms": 0.444, "formation_energy_eV_per_atom": -0.161, "structure_is_from": "OQMD"}, {"formula": "SrZn2", "space_group": "Imma", "share_of_atoms": 0.333, "formation_energy_eV_per_atom": -0.246, "structure_is_from": "the Materials Project"}, {"formula": "SrZn", "space_group": "Pnma", "share_of_atoms": 0.222, "formation_energy_eV_per_atom": -0.201, "structure_is_from": "the Materials Project"}], "energy_above_that_mixture_meV_per_atom": 44}, "structure": {"cell": {"a": 11.407, "b": 4.233, "c": 9.491, "beta": 111.46}, "sites": [["Sr", "2a", 0, 0, 0], ["Sr", "4i", 0.3929, 0, 0.3098], ["Cu", "4i", 0.3273, 0, 0.703], ["Zn", "4i", 0.1623, 0, 0.4347], ["Zn", "4i", 0.272, 0, 0.9364]], "relaxed_in": "r²SCAN", "before_relaxation": {"source": "a calculated one from the Alexandria database", "space_group": "C2/m", "cell": {"a": 11.223, "b": 4.555, "c": 8.992, "beta": 108.34}, "sites": [["Sr", "2a", 0, 0, 0], ["Sr", "4i", 0.3732, 0, 0.3136], ["Cu", "4i", 0.3344, 0, 0.6817], ["Zn", "4i", 0.1221, 0, 0.4193], ["Zn", "4i", 0.274, 0, 0.9326]]}}, "notes_on_the_results": {"notes": ["DFT reaches this structure both by itself and after a learned potential has taken the relaxation's first steps. No distortion of lower symmetry was looked for, except any that an order of spins or orbitals brings, so the crystal may be unstable against one.", "The crystal's relaxation moved far from the starting structure.", "Another structure of this formula, one from Alexandria in space group P-6m2, lies 15 meV per atom below the crystal. That structure has a formation energy of −0.169 eV per atom and 24.1 Å³ per atom, and is listed with 18 atoms in its primitive cell. On its own mesh of k-points, that structure's gap is zero in r²SCAN.", "No lower state came from starting with parallel spins. The first, coarse run had moments, which died in the relaxation."]}, "run_times": {"relaxation_and_ground_state": ["The learned potential PET-MAD, first guess at the structure, which DFT may not use (9 atoms): 13 s on 4 vCPUs (AMD EPYC).", "r²SCAN single point, 5 runs (9 atoms): from 7 s (144 k-points, light settings) to 18 s (48 k-points, spin-polarised) on 4 vCPUs, summing to 70 s.", "r²SCAN single point (9 atoms, 480 k-points): 8 s on 16 vCPUs (AMD EPYC).", "r²SCAN relaxation, 4 runs (9 atoms): from 7 s (72 k-points, 6 steps) to 35 s (200 k-points, spin-polarised, 6 steps) on 16 vCPUs, summing to 77 s.", "r²SCAN single point with band energies (9 atoms, 240 k-points, bands at 315 k-points): 31 s on 16 vCPUs (Intel Xeon).", "Together these used 36 vCPU-minutes."]}}